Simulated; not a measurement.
{"material": "VPt₃ on Si(111)", "family": "metallic compounds on silicon and germanium", "design": {"semiconductor": "Si", "face": "(111)", "contact": "VPt3"}, "name": "VPt₃ on Si(111)", "semiconductor": "Si", "semiconductor_face": "(111)", "contact": "VPt3", "contact_structure": "relaxed from COD 2311011", "contact_space_group": "I4/mmm", "spin": "none, so any magnetic order is left out", "terminating_element": null, "segregated_element": null, "method": "Periodic cells of alternating semiconductor and contact, each with two interfaces and its own orientation of the contact, which takes the strain. The learned potential PET-MAD chose each cell's endings and arrangement. Our DFT code then relaxed all but the semiconductor's middle in r²SCAN (PAW, 480 eV). A barrier joins r²SCAN's Fermi level to the bulk's HSE06 band edges through the electrostatic potential in that middle, with spin–orbit coupling in the valence edge. It and the interface energy are means of the cell's two interfaces. The interface energy is against the bulk semiconductor and the strained contact, whose strain energy is the learned potential's, at the chemical potentials given, which are in the middle of any range that is left free, and against the pure element for any added atoms. That with no reservoir has each cell at the potentials that favour it least, of those that the two crystals allow. A relaxation has settled once its forces are under 0.12 eV/Å and the next step promises under 0.03 eV, or once they are under 0.35 eV/Å and two steps have gained under 0.03 eV.", "check_against_measurements": {"summary": "This method failed its comparison with measurements on such contacts. Against published barriers of 12 compound contacts on Si and Ge, half of them sputtered nitrides and most with one reading, it was 0.30 eV off (root mean square). The difference between two contacts was 0.36 eV off, which is worse than the 0.26 eV of predicting none, and had the right sign in only 7 of 18 pairs that differ by 0.2 eV or more. Three of the nitrides, including the worst miss, had an amorphous layer at the interface, which the calculation lacks, but it fails without them too. SiGe and interface energies are unchecked. So these values are this method's, and aren't known to be a real contact's.", "properties": {}}, "notes": ["every interface is clean and at 0 K; the search lets the outer 3 to 4 Å of each crystal mix, which for a reactive metal can take up most or all of the contact, as that may be only 11 Å thick", "the search is short and can miss the lowest arrangement, and the barriers have no image lowering or band bending", "the k-mesh is shifted to leave out the zone's centre, so states at a band's very edge aren't sampled; a negative barrier means that the Fermi level lies in the band, and its size is rough", "VASP supplied the band edges' small steps from the k-mesh to the true extrema, and the spin–orbit shift"], "caution": "Some of these results are doubtful; see the notes after them.", "electron_barrier_eV": 0.7, "hole_barrier_eV": 0.42, "hse06_band_gap_eV": 1.12, "interface_energy_J_per_m2": -0.97, "interface_energy_with_no_reservoir_J_per_m2": -0.53, "values_are": "means over the cells", "cells_without_a_result": 0, "barrier_standard_error_eV": 0.09, "barrier_standard_error_is": "from the difference between a cell's two interfaces", "chemical_potentials_against_the_elements_eV": {"Si": 0.0, "V": -0.98, "Pt": -0.33}, "cells": [{"contact_face": "(101)", "contact_strains_percent": [4.8, -6.9], "area_angstrom2": 115.3, "formula": "Pt86Si164V21", "electron_barrier_eV": 0.74, "hole_barrier_eV": 0.38, "interface_energy_J_per_m2": -1.15, "rough_electron_barriers_at_the_semiconductors_upper_and_lower_faces_from_the_field_in_its_middle_eV": [0.95, 0.53], "k_mesh": [4, 2, 1], "largest_force_eV_per_angstrom": 0.081, "relaxation_settled": true, "thickest_mixed_layer_angstrom": 5.0, "contact_atoms": 107, "contact_atoms_over_3.6_angstrom_from_the_semiconductors": 37, "structure_from_the_learned_potential": {"lattice_angstrom": [[-1.923, 9.993, 0.0], [-11.539, 0.0, 0.0], [-2.797, 3.201, 41.686]], "species": ["V", "V", "V", "V", "V", "V", "V", "Si", "Si", "Pt", "Pt", "Pt", "Pt", "Si", "Pt", "Pt", "Pt", "Pt", "Pt", "Pt", "Si", "Pt", "Si", "Si", "Si", "Si", "Si", "Si", "Si", "Pt", "Pt", "Pt", "Si", "Pt", "Si", "Pt", "Pt", "Pt", "Si", "Pt", "Pt", "Si", "Pt", "Si", "Pt", "Si", "Si", "Si", "Si", "Si", "Si", "Si", "Si", "Si", "Si", "Si", "Si", "Si", "Si", "Si", "Si", "Si", "Si", "Si", "Si", "Si", "Si", "Si", "Si", "Si", "Si", "Si", "Si", "Si", "Si", "Si", "Si", "Si", "Si", "Si", "Si", "Si", "Si", "Si", "Si", "Si", "Si", "Si", "Si", "Si", "Si", "Si", "Si", "Si", "Si", "Si", "Si", "Si", "Si", "Si", "Si", "Si", "Si", "Si", "Si", "Si", "Si", "Si", "Si", "Si", "Si", "Si", "Si", "Si", "Si", "Si", "Si", "Si", "Si", "Si", "Si", "Si", "Si", "Si", "Si", "Si", "Si", "Si", "Si", "Si", "Si", "Si", "Si", "Si", "Si", "Si", "Si", "Si", "Si", "Si", "Si", "Si", "Si", "Si", "Si", "Si", "Si", "Si", "Si", "Si", "Si", "Si", "Si", "Si", "Si", "Si", "Si", "Si", "Si", "Si", "Si", "Si", "Si", "Si", "Si", "Si", "Si", "Si", "Si", "Si", "Si", "Si", "Si", "Si", "Si", "Si", "Si", "Si", "Si", "Si", "Si", "Si", "Si", "Pt", "Pt", "Pt", "Si", "Pt", "Pt", "Pt", "Pt", "Pt", "Pt", "Pt", "Si", "Si", "Si", "Si", "Si", "Si", "Pt", "Si", "Pt", "Pt", "Pt", "Si", "Pt", "Si", "Pt", "Pt", "Pt", "Pt", "Pt", "Pt", "Pt", "V", "V", "V", "V", "V", "V", "V", "Pt", "Pt", "Pt", "Pt", "Pt", "Pt", "Pt", "Pt", "Pt", "Pt", "Pt", "Pt", "Pt", "Pt", "Pt", "Pt", "Pt", "Pt", "Pt", "Pt", "Pt", "V", "V", "V", "V", "V", "V", "V", "Pt", "Pt", "Pt", "Pt", "Pt", "Pt", "Pt", "Pt", "Pt", "Pt", "Pt", "Pt", "Pt", "Pt", "Pt", "Pt", "Pt", "Pt", "Pt", "Pt", "Pt"], "cartesian_positions_angstrom": [[-10.764, 1.971, -17.373], [-3.573, 7.418, -17.383], [-3.998, 0.381, -17.206], [-1.421, 4.437, -17.258], [-10.588, 8.829, -17.247], [-8.489, 5.948, -17.15], [-6.166, 3.148, -17.104], [-5.721, 5.881, -16.672], [-1.273, 0.16, -16.401], [-8.268, 8.385, -16.211], [-8.311, 1.471, -16.221], [-1.394, 6.854, -16.071], [-3.535, 2.969, -15.981], [-8.918, 3.771, -15.712], [-4.818, 8.584, -15.494], [-10.848, 5.074, -15.426], [-5.574, 1.242, -15.34], [-10.618, 0.305, -15.314], [-0.752, 2.638, -15.243], [-6.892, 4.878, -14.905], [-2.082, 4.686, -14.867], [-10.595, 8.158, -14.735], [-8.902, 6.493, -14.696], [-3.165, 7.225, -14.532], [-3.598, 1.152, -13.994], [-7.423, 0.089, -14.405], [-5.055, 3.508, -14.195], [-5.682, 6.776, -13.949], [-12.744, 8.416, -13.901], [-6.872, 8.935, -13.785], [-1.415, 0.264, -13.73], [-8.4, 2.595, -13.637], [-10.874, 3.53, -13.495], [-3.706, 5.391, -13.16], [-10.035, 0.883, -13.04], [-10.814, 5.899, -12.685], [-7.687, 6.346, -12.53], [-6.391, 0.875, -12.36], [-8.96, 4.429, -12.094], [-2.518, 7.754, -11.995], [-4.07, 2.724, -12.089], [-1.52, 5.501, -11.979], [-11.421, 8.774, -11.818], [-2.42, 1.028, -11.7], [-11.696, 1.944, -11.687], [-5.579, 5.674, -11.477], [-7.238, 8.91, -11.506], [-7.732, 2.426, -11.236], [-2.023, 3.407, -10.822], [-13.31, 9.708, -10.721], [-9.544, 9.606, -10.706], [-5.747, 3.495, -10.581], [-10.709, 6.916, -10.517], [-4.19, 7.269, -10.423], [-9.86, 2.954, -10.464], [-8.374, 7.127, -10.38], [-5.303, 9.358, -10.346], [-1.951, 3.352, -8.396], [-13.435, 9.949, -8.325], [-9.586, 9.99, -8.34], [-11.477, 6.653, -8.282], [-3.828, 6.689, -8.192], [-5.753, 3.357, -8.242], [-7.68, 6.702, -8.19], [-5.725, 9.986, -8.152], [-9.67, 3.315, -8.185], [-1.869, 1.139, -7.499], [-9.6, 1.074, -7.484], [-1.877, 7.762, -7.475], [-5.761, 1.117, -7.492], [-7.709, 4.444, -7.486], [-3.829, 4.448, -7.472], [-11.587, 4.44, -7.476], [-9.607, 7.804, -7.418], [-5.747, 7.774, -7.396], [-7.693, 4.442, -5.104], [-9.616, 7.773, -5.104], [-9.616, 1.11, -5.104], [-3.846, 4.442, -5.104], [-5.77, 7.773, -5.104], [-5.77, 1.11, -5.104], [-11.539, 4.442, -5.104], [-1.923, 7.773, -5.104], [-1.923, 1.11, -5.104], [-5.77, 5.552, -4.318], [-7.693, 8.883, -4.318], [-7.693, 2.221, -4.318], [-1.923, 5.552, -4.318], [-3.846, 8.883, -4.318], [-3.846, 2.221, -4.318], [-9.616, 5.552, -4.318], [-11.539, 8.883, -4.318], [-11.539, 2.221, -4.318], [-5.77, 5.552, -1.963], [-7.693, 8.883, -1.963], [-7.693, 2.221, -1.963], [-1.923, 5.552, -1.963], [-3.846, 8.883, -1.963], [-3.846, 2.221, -1.963], [-9.616, 5.552, -1.963], [-11.539, 8.883, -1.963], [-11.539, 2.221, -1.963], [-3.846, 6.662, -1.178], [-5.77, 9.993, -1.178], [-5.77, 3.331, -1.178], [-11.539, 6.662, -1.178], [-1.923, 9.993, -1.178], [-1.923, 3.331, -1.178], [-7.693, 6.662, -1.178], [-9.616, 9.993, -1.178], [-9.616, 3.331, -1.178], [-3.846, 6.662, 1.178], [-5.77, 9.993, 1.178], [-5.77, 3.331, 1.178], [-11.539, 6.662, 1.178], [-1.923, 9.993, 1.178], [-1.923, 3.331, 1.178], [-7.693, 6.662, 1.178], [-9.616, 9.993, 1.178], [-9.616, 3.331, 1.178], [-1.923, 7.773, 1.963], [-1.923, 1.11, 1.963], [-3.846, 4.442, 1.963], [-9.616, 7.773, 1.963], [-9.616, 1.11, 1.963], [-11.539, 4.442, 1.963], [-5.77, 7.773, 1.963], [-5.77, 1.11, 1.963], [-7.693, 4.442, 1.963], [-1.923, 7.773, 4.318], [-1.923, 1.11, 4.318], [-3.846, 4.442, 4.318], [-9.616, 7.773, 4.318], [-9.616, 1.11, 4.318], [-11.539, 4.442, 4.318], [-5.77, 7.773, 4.318], [-5.77, 1.11, 4.318], [-7.693, 4.442, 4.318], [-11.539, 8.883, 5.104], [-11.539, 2.221, 5.104], [-1.923, 5.552, 5.104], [-7.693, 8.883, 5.104], [-7.693, 2.221, 5.104], [-9.616, 5.552, 5.104], [-3.846, 8.883, 5.104], [-3.846, 2.221, 5.104], [-5.77, 5.552, 5.104], [-9.626, 5.563, 7.452], [-1.912, 5.551, 7.45], [-5.785, 5.547, 7.45], [-7.714, 2.216, 7.461], [-11.538, 2.207, 7.463], [-7.697, 8.889, 7.46], [-3.883, 2.21, 7.461], [-11.538, 8.895, 7.478], [-3.827, 8.897, 7.495], [-1.937, 3.311, 8.179], [-9.632, 3.346, 8.236], [-7.702, 6.668, 8.227], [-3.847, 6.644, 8.212], [-5.811, 3.331, 8.257], [-11.537, 6.678, 8.263], [-9.614, 9.994, 8.283], [-5.78, 9.985, 8.277], [-11.505, 0.018, 8.358], [-1.948, 3.282, 10.507], [-9.634, 3.382, 10.586], [-7.733, 6.667, 10.587], [-3.838, 6.555, 10.551], [-11.517, 6.668, 10.628], [-5.872, 3.32, 10.626], [-9.585, 9.943, 10.653], [-5.809, 9.961, 10.65], [-13.477, 9.879, 10.767], [-3.876, 4.318, 11.337], [-11.616, 4.436, 11.357], [-5.742, 7.68, 11.366], [-7.765, 4.502, 11.505], [-1.96, 1.103, 11.433], [-9.368, 1.276, 11.572], [-5.787, 1.129, 11.51], [-9.599, 7.755, 11.552], [-1.964, 7.629, 11.48], [-11.309, 1.011, 12.932], [-3.752, 3.589, 13.542], [-6.429, 6.762, 13.49], [-4.535, 8.326, 13.526], [-12.257, 4.961, 13.578], [-8.776, 1.822, 13.854], [-8.231, 4.775, 13.853], [-2.392, 0.828, 13.762], [-5.765, 1.69, 13.85], [-2.314, 7.37, 13.795], [-9.283, 7.637, 13.907], [-9.142, 9.937, 14.39], [-1.673, 3.036, 14.613], [-10.344, 3.766, 14.247], [-4.83, 5.358, 14.576], [-2.107, 9.534, 14.831], [-11.48, 6.913, 14.806], [-6.499, 9.223, 14.804], [-7.135, 3.168, 15.259], [-11.307, 9.329, 15.49], [-11.334, 1.973, 15.568], [-2.611, 5.007, 15.712], [-3.903, 1.26, 15.635], [-4.499, 7.416, 15.822], [-8.98, 6.23, 15.848], [-4.878, 3.285, 16.164], [-6.676, 5.497, 16.194], [-1.829, 0.198, 16.458], [-10.961, 4.846, 16.386], [-8.621, 8.965, 16.495], [-8.654, 1.959, 16.625], [-1.649, 7.611, 16.523], [-6.128, 8.628, 17.4], [-6.407, 1.446, 17.573], [-1.71, 2.954, 17.33], [-10.771, 7.342, 17.444], [-10.973, 0.08, 17.597], [-8.627, 4.262, 17.622], [-4.079, 5.644, 17.695], [-10.833, 2.658, 18.209], [-1.504, 5.371, 18.215], [-6.051, 4.07, 18.431], [-3.631, 8.265, 18.338], [-8.272, 6.814, 18.14], [-3.914, 1.16, 18.045], [-10.459, 9.776, 18.326], [-10.45, 5.265, 19.143], [-12.59, 7.97, 19.201], [-5.818, 6.752, 19.202], [-1.398, 1.006, 19.132], [-7.882, 9.392, 19.166], [-3.442, 3.594, 19.21], [-8.222, 2.347, 19.285], [-0.878, 3.562, 20.198], [-3.217, 6.296, 20.105], [-7.857, 4.975, 20.142], [-5.306, 9.328, 20.138], [-9.983, 7.81, 20.098], [-5.592, 2.016, 20.091], [-10.343, 0.697, 20.097], [-3.137, 1.743, 21.107], [-5.33, 4.625, 20.952], [-9.976, 3.257, 21.019], [-7.606, 7.46, 21.068], [-12.253, 6.027, 20.984], [-7.804, 0.338, 20.956], [-2.828, 8.973, 20.816], [-0.694, 1.42, 21.885], [-2.854, 4.311, 21.903], [-7.484, 2.903, 21.882], [-5.147, 7.082, 21.872], [-9.725, 5.774, 21.863], [-5.354, -0.011, 21.872], [-11.952, 8.631, 21.814], [-11.822, 4.022, 22.839], [-2.529, 7.035, 22.669], [-7.172, 5.518, 22.868], [-4.612, 9.662, 22.791], [-9.403, 8.389, 22.831], [-4.937, 2.6, 22.764], [-9.602, 1.213, 22.769], [-2.421, 2.33, 23.842], [-4.621, 5.131, 23.807], [-9.251, 3.792, 23.694], [-6.774, 8.082, 23.809], [-11.524, 6.682, 23.622], [-7.055, 1.039, 23.831], [-2.104, 9.526, 23.805]]}, "structure_relaxed_in_r2scan": {"lattice_angstrom": [[-1.923, 9.993, 0.0], [-11.539, 0.0, 0.0], [-2.689, 3.194, 41.72]], "species": ["V", "V", "V", "V", "V", "V", "V", "Si", "Si", "Pt", "Pt", "Pt", "Pt", "Si", "Pt", "Pt", "Pt", "Pt", "Pt", "Pt", "Si", "Pt", "Si", "Si", "Si", "Si", "Si", "Si", "Si", "Pt", "Pt", "Pt", "Si", "Pt", "Si", "Pt", "Pt", "Pt", "Si", "Pt", "Pt", "Si", "Pt", "Si", "Pt", "Si", "Si", "Si", "Si", "Si", "Si", "Si", "Si", "Si", "Si", "Si", "Si", "Si", "Si", "Si", "Si", "Si", "Si", "Si", "Si", "Si", "Si", "Si", "Si", "Si", "Si", "Si", "Si", "Si", "Si", "Si", "Si", "Si", "Si", "Si", "Si", "Si", "Si", "Si", "Si", "Si", "Si", "Si", "Si", "Si", "Si", "Si", "Si", "Si", "Si", "Si", "Si", "Si", "Si", "Si", "Si", "Si", "Si", "Si", "Si", "Si", "Si", "Si", "Si", "Si", "Si", "Si", "Si", "Si", "Si", "Si", "Si", "Si", "Si", "Si", "Si", "Si", "Si", "Si", "Si", "Si", "Si", "Si", "Si", "Si", "Si", "Si", "Si", "Si", "Si", "Si", "Si", "Si", "Si", "Si", "Si", "Si", "Si", "Si", "Si", "Si", "Si", "Si", "Si", "Si", "Si", "Si", "Si", "Si", "Si", "Si", "Si", "Si", "Si", "Si", "Si", "Si", "Si", "Si", "Si", "Si", "Si", "Si", "Si", "Si", "Si", "Si", "Si", "Si", "Si", "Si", "Si", "Si", "Si", "Si", "Si", "Si", "Si", "Pt", "Pt", "Pt", "Si", "Pt", "Pt", "Pt", "Pt", "Pt", "Pt", "Pt", "Si", "Si", "Si", "Si", "Si", "Si", "Pt", "Si", "Pt", "Pt", "Pt", "Si", "Pt", "Si", "Pt", "Pt", "Pt", "Pt", "Pt", "Pt", "Pt", "V", "V", "V", "V", "V", "V", "V", "Pt", "Pt", "Pt", "Pt", "Pt", "Pt", "Pt", "Pt", "Pt", "Pt", "Pt", "Pt", "Pt", "Pt", "Pt", "Pt", "Pt", "Pt", "Pt", "Pt", "Pt", "V", "V", "V", "V", "V", "V", "V", "Pt", "Pt", "Pt", "Pt", "Pt", "Pt", "Pt", "Pt", "Pt", "Pt", "Pt", "Pt", "Pt", "Pt", "Pt", "Pt", "Pt", "Pt", "Pt", "Pt", "Pt"], "cartesian_positions_angstrom": [[-10.852, 2.031, -17.405], [-3.658, 7.56, -17.43], [-4.017, 0.432, -17.292], [-1.458, 4.496, -17.34], [-10.607, 8.921, -17.454], [-8.68, 5.975, -17.169], [-6.234, 3.23, -17.21], [-5.836, 5.924, -16.758], [-1.317, 0.248, -16.433], [-8.277, 8.417, -16.309], [-8.397, 1.521, -16.325], [-1.515, 6.856, -16.196], [-3.613, 3.051, -16.148], [-8.922, 3.815, -15.74], [-4.883, 8.624, -15.531], [-10.884, 5.082, -15.55], [-5.618, 1.316, -15.432], [-10.664, 0.344, -15.328], [-0.835, 2.743, -15.244], [-6.902, 4.916, -14.946], [-2.249, 4.731, -15.011], [-10.716, 8.006, -15.051], [-8.9, 6.536, -14.697], [-3.145, 7.382, -14.531], [-3.843, 1.059, -13.87], [-7.513, -0.045, -14.782], [-4.994, 3.578, -14.314], [-5.691, 6.82, -14.034], [-12.647, 8.442, -13.888], [-7.038, 8.977, -13.844], [-1.571, 0.431, -13.829], [-8.466, 2.623, -13.701], [-10.913, 3.611, -13.582], [-3.689, 5.487, -13.213], [-10.042, 0.898, -13.081], [-10.815, 6.002, -12.782], [-7.651, 6.399, -12.56], [-7.098, 0.428, -12.477], [-8.987, 4.499, -12.158], [-2.565, 7.802, -12.011], [-3.923, 2.905, -12.193], [-1.526, 5.561, -12.013], [-11.482, 8.804, -11.782], [-2.428, 1.078, -11.694], [-11.696, 1.999, -11.742], [-5.57, 5.691, -11.507], [-7.398, 8.9, -11.564], [-7.688, 2.385, -11.352], [-1.97, 3.473, -10.772], [-13.352, 9.774, -10.734], [-9.62, 9.363, -10.455], [-5.706, 3.495, -10.686], [-10.731, 6.894, -10.548], [-4.257, 7.326, -10.446], [-9.81, 2.989, -10.52], [-8.394, 7.062, -10.352], [-5.431, 9.407, -10.403], [-1.935, 3.362, -8.37], [-13.451, 9.953, -8.34], [-9.602, 9.97, -8.203], [-11.492, 6.645, -8.298], [-3.839, 6.702, -8.222], [-5.732, 3.342, -8.32], [-7.67, 6.686, -8.175], [-5.746, 9.988, -8.172], [-9.649, 3.319, -8.224], [-1.884, 1.135, -7.503], [-9.632, 1.087, -7.475], [-1.888, 7.766, -7.482], [-5.758, 1.129, -7.484], [-7.683, 4.424, -7.502], [-3.835, 4.456, -7.486], [-11.563, 4.437, -7.474], [-9.614, 7.761, -7.395], [-5.744, 7.782, -7.398], [-7.693, 4.442, -5.104], [-9.616, 7.773, -5.104], [-9.616, 1.11, -5.104], [-3.846, 4.442, -5.104], [-5.77, 7.773, -5.104], [-5.77, 1.11, -5.104], [-11.539, 4.442, -5.104], [-1.923, 7.773, -5.104], [-1.923, 1.11, -5.104], [-5.77, 5.552, -4.318], [-7.693, 8.883, -4.318], [-7.693, 2.221, -4.318], [-1.923, 5.552, -4.318], [-3.846, 8.883, -4.318], [-3.846, 2.221, -4.318], [-9.616, 5.552, -4.318], [-11.539, 8.883, -4.318], [-11.539, 2.221, -4.318], [-5.77, 5.552, -1.963], [-7.693, 8.883, -1.963], [-7.693, 2.221, -1.963], [-1.923, 5.552, -1.963], [-3.846, 8.883, -1.963], [-3.846, 2.221, -1.963], [-9.616, 5.552, -1.963], [-11.539, 8.883, -1.963], [-11.539, 2.221, -1.963], [-3.846, 6.662, -1.178], [-5.77, 9.993, -1.178], [-5.77, 3.331, -1.178], [-11.539, 6.662, -1.178], [-1.923, 9.993, -1.178], [-1.923, 3.331, -1.178], [-7.693, 6.662, -1.178], [-9.616, 9.993, -1.178], [-9.616, 3.331, -1.178], [-3.846, 6.662, 1.178], [-5.77, 9.993, 1.178], [-5.77, 3.331, 1.178], [-11.539, 6.662, 1.178], [-1.923, 9.993, 1.178], [-1.923, 3.331, 1.178], [-7.693, 6.662, 1.178], [-9.616, 9.993, 1.178], [-9.616, 3.331, 1.178], [-1.923, 7.773, 1.963], [-1.923, 1.11, 1.963], [-3.846, 4.442, 1.963], [-9.616, 7.773, 1.963], [-9.616, 1.11, 1.963], [-11.539, 4.442, 1.963], [-5.77, 7.773, 1.963], [-5.77, 1.11, 1.963], [-7.693, 4.442, 1.963], [-1.923, 7.773, 4.318], [-1.923, 1.11, 4.318], [-3.846, 4.442, 4.318], [-9.616, 7.773, 4.318], [-9.616, 1.11, 4.318], [-11.539, 4.442, 4.318], [-5.77, 7.773, 4.318], [-5.77, 1.11, 4.318], [-7.693, 4.442, 4.318], [-11.539, 8.883, 5.104], [-11.539, 2.221, 5.104], [-1.923, 5.552, 5.104], [-7.693, 8.883, 5.104], [-7.693, 2.221, 5.104], [-9.616, 5.552, 5.104], [-3.846, 8.883, 5.104], [-3.846, 2.221, 5.104], [-5.77, 5.552, 5.104], [-9.63, 5.559, 7.452], [-1.911, 5.542, 7.452], [-5.778, 5.541, 7.452], [-7.712, 2.21, 7.455], [-11.543, 2.198, 7.461], [-7.7, 8.874, 7.449], [-3.881, 2.21, 7.463], [-11.541, 8.89, 7.473], [-3.821, 8.894, 7.504], [-1.934, 3.306, 8.187], [-9.632, 3.338, 8.212], [-7.7, 6.656, 8.219], [-3.839, 6.638, 8.215], [-5.814, 3.326, 8.255], [-11.54, 6.677, 8.255], [-9.611, 9.982, 8.258], [-5.789, 9.977, 8.252], [-11.497, 0.015, 8.361], [-1.947, 3.261, 10.518], [-9.635, 3.356, 10.554], [-7.721, 6.643, 10.583], [-3.8, 6.553, 10.554], [-11.526, 6.666, 10.622], [-5.863, 3.314, 10.625], [-9.594, 9.923, 10.623], [-5.837, 9.951, 10.616], [-13.479, 9.92, 10.794], [-3.868, 4.316, 11.333], [-11.599, 4.42, 11.306], [-5.716, 7.678, 11.315], [-7.766, 4.473, 11.475], [-1.983, 1.055, 11.366], [-9.373, 1.238, 11.53], [-5.806, 1.115, 11.472], [-9.59, 7.738, 11.502], [-1.946, 7.661, 11.491], [-11.209, 1.132, 13.046], [-3.816, 3.614, 13.552], [-6.394, 6.738, 13.428], [-4.516, 8.36, 13.482], [-11.97, 4.95, 13.562], [-8.61, 1.792, 13.785], [-8.17, 4.707, 13.833], [-2.36, 0.836, 13.701], [-5.715, 1.62, 13.811], [-2.283, 7.405, 13.819], [-9.356, 7.552, 13.872], [-9.084, 9.836, 14.287], [-1.658, 3.113, 14.375], [-10.229, 3.601, 14.273], [-4.756, 5.431, 14.604], [-2.088, 9.59, 14.806], [-11.506, 6.944, 14.857], [-6.456, 9.172, 14.804], [-7.074, 3.147, 15.28], [-11.279, 9.352, 15.457], [-11.449, 2.07, 15.646], [-2.495, 4.997, 15.664], [-3.901, 1.223, 15.609], [-4.445, 7.496, 15.808], [-8.943, 6.228, 15.845], [-4.833, 3.25, 16.167], [-6.654, 5.506, 16.128], [-1.84, 0.226, 16.437], [-10.951, 4.886, 16.349], [-8.608, 9.016, 16.46], [-8.68, 1.964, 16.57], [-1.63, 7.661, 16.531], [-6.116, 8.672, 17.383], [-6.423, 1.469, 17.571], [-1.727, 3.009, 17.397], [-10.747, 7.379, 17.454], [-10.932, 0.154, 17.533], [-8.591, 4.283, 17.588], [-4.088, 5.667, 17.611], [-10.777, 2.709, 18.204], [-1.485, 5.441, 18.198], [-6.076, 4.098, 18.38], [-3.648, 8.277, 18.311], [-8.251, 6.852, 18.096], [-3.889, 1.213, 18.054], [-10.438, 9.819, 18.293], [-10.441, 5.306, 19.082], [-12.596, 8.033, 19.172], [-5.81, 6.778, 19.177], [-1.362, 0.975, 19.086], [-7.873, 9.401, 19.149], [-3.502, 3.675, 19.218], [-8.234, 2.396, 19.267], [-0.92, 3.564, 20.092], [-3.218, 6.321, 20.059], [-7.865, 5.028, 20.106], [-5.309, 9.353, 20.104], [-9.981, 7.836, 20.053], [-5.611, 2.044, 20.048], [-10.339, 0.717, 20.048], [-3.097, 1.783, 21.005], [-5.337, 4.675, 20.938], [-9.987, 3.268, 21.014], [-7.594, 7.514, 21.073], [-12.227, 6.067, 20.92], [-7.776, 0.388, 20.889], [-2.83, 8.992, 20.844], [-0.643, 1.494, 21.861], [-2.813, 4.363, 21.876], [-7.447, 2.973, 21.858], [-5.094, 7.15, 21.839], [-9.703, 5.834, 21.851], [-5.304, 0.076, 21.86], [-11.923, 8.661, 21.789], [-11.794, 4.11, 22.778], [-2.467, 7.048, 22.596], [-7.132, 5.599, 22.83], [-4.612, 9.74, 22.742], [-9.389, 8.492, 22.782], [-4.877, 2.686, 22.674], [-9.511, 1.232, 22.716], [-2.392, 2.367, 23.827], [-4.583, 5.174, 23.766], [-9.215, 3.826, 23.655], [-6.756, 8.176, 23.751], [-11.502, 6.739, 23.625], [-6.976, 1.109, 23.797], [-2.12, 9.533, 23.725]]}}, {"contact_face": "(110)", "contact_strains_percent": [-1.7, -2.5], "area_angstrom2": 102.5, "formula": "Pt72Si127V20", "electron_barrier_eV": 0.7, "hole_barrier_eV": 0.42, "interface_energy_J_per_m2": -0.77, "rough_electron_barriers_at_the_semiconductors_upper_and_lower_faces_from_the_field_in_its_middle_eV": [0.6, 0.79], "depth_of_the_deepest_atom_whose_bonding_differs_from_the_bulks_angstrom": 3.9, "k_mesh": [4, 2, 1], "largest_force_eV_per_angstrom": 0.075, "relaxation_settled": true, "thickest_mixed_layer_angstrom": 4.2, "contact_atoms": 92, "contact_atoms_over_3.6_angstrom_from_the_semiconductors": 32, "structure_from_the_learned_potential": {"lattice_angstrom": [[-7.693, 0.0, 0.0], [3.846, -13.324, 0.0], [2.08, -1.374, 37.247]], "species": ["Pt", "Pt", "Pt", "Pt", "Pt", "Pt", "Pt", "Pt", "Pt", "Pt", "V", "V", "V", "V", "Pt", "V", "Pt", "Pt", "Pt", "Pt", "Si", "Si", "Si", "Si", "Si", "Si", "Pt", "Pt", "Pt", "Si", "Pt", "Pt", "Si", "Pt", "Pt", "Pt", "Si", "Pt", "Pt", "Si", "Si", "Si", "Si", "Si", "Si", "Si", "Pt", "Si", "Si", "Si", "Si", "Si", "Si", "Si", "Si", "Si", "Si", "Si", "Si", "Si", "Si", "Si", "Si", "Si", "Si", "Si", "Si", "Si", "Si", "Si", "Si", "Si", "Si", "Si", "Si", "Si", "Si", "Si", "Si", "Si", "Si", "Si", "Si", "Si", "Si", "Si", "Si", "Si", "Si", "Si", "Si", "Si", "Si", "Si", "Si", "Si", "Si", "Si", "Si", "Si", "Si", "Si", "Si", "Si", "Si", "Si", "Si", "Si", "Si", "Si", "Si", "Si", "Si", "Si", "Si", "Si", "Si", "Si", "Si", "Si", "Si", "Si", "Si", "Si", "Si", "Si", "Si", "Si", "Si", "Si", "Si", "Si", "Si", "Si", "Si", "Si", "Si", "Si", "Si", "Si", "Si", "Si", "Si", "Si", "Pt", "Si", "Si", "Pt", "Pt", "Si", "Si", "Si", "Pt", "Pt", "Si", "Si", "Pt", "Si", "Pt", "Pt", "Pt", "Pt", "Pt", "Pt", "Si", "Si", "Si", "Pt", "Si", "Si", "Pt", "Pt", "Pt", "Si", "V", "V", "V", "V", "V", "Pt", "Pt", "Pt", "Pt", "Pt", "Pt", "Pt", "Pt", "Pt", "Pt", "V", "V", "V", "V", "V", "Pt", "Pt", "Pt", "Pt", "Pt", "Pt", "Pt", "Pt", "Pt", "Pt", "Pt", "Pt", "Pt", "Pt", "Pt", "V", "V", "V", "V", "V", "Pt", "Pt", "Pt", "Pt", "Pt"], "cartesian_positions_angstrom": [[-1.568, -6.167, -16.147], [-1.585, -0.819, -16.162], [-1.621, -8.812, -16.118], [-5.439, -0.829, -16.151], [2.35, -11.445, -16.116], [-1.631, -3.481, -16.13], [-5.415, -6.164, -16.074], [-5.428, -3.47, -16.086], [-1.608, -11.454, -16.096], [2.379, -8.816, -16.014], [0.446, -10.065, -14.99], [0.334, -4.769, -14.944], [-3.506, -12.919, -14.94], [-3.546, -2.09, -14.826], [0.379, -12.746, -14.743], [-3.737, -7.588, -14.362], [-3.489, -4.806, -14.583], [0.232, -2.231, -14.519], [0.402, -7.43, -14.363], [-3.496, -10.377, -14.186], [-1.727, -6.194, -13.776], [-1.533, -8.797, -13.76], [-5.483, -5.929, -13.568], [-1.427, -11.544, -13.558], [-1.661, -3.46, -13.568], [2.131, -11.505, -13.553], [-5.415, -0.685, -13.358], [-5.512, -3.608, -13.196], [-1.492, -0.606, -13.238], [-3.829, -8.845, -12.239], [0.042, -9.938, -12.286], [-0.418, -5.084, -12.167], [-7.237, -1.529, -12.076], [-3.198, -2.353, -11.949], [1.916, -7.564, -11.777], [-1.964, -7.428, -11.62], [-1.975, -12.784, -11.346], [-3.553, -10.924, -11.198], [1.594, -12.054, -11.276], [-4.524, -4.094, -11.064], [-1.438, -3.351, -10.685], [-3.801, -0.404, -10.629], [-3.948, -6.42, -10.644], [1.923, -9.763, -10.612], [-1.672, -9.625, -10.602], [3.472, -13.229, -10.502], [0.993, -3.286, -10.6], [0.066, -6.727, -10.478], [-5.823, -3.314, -8.377], [-1.905, -3.37, -8.308], [-3.827, -0.07, -8.272], [-3.868, -6.643, -8.283], [-1.86, -9.962, -8.269], [1.94, -9.949, -8.253], [-0.043, -0.036, -8.189], [0.033, -6.652, -8.152], [-1.907, -12.229, -7.516], [-3.862, -2.285, -7.499], [-0.014, -2.257, -7.439], [-3.811, -8.866, -7.482], [1.901, -12.197, -7.464], [-1.932, -5.566, -7.47], [-5.752, -5.496, -7.45], [0.033, -8.873, -7.422], [0.0, -2.221, -5.104], [1.923, -12.214, -5.104], [0.0, -8.883, -5.104], [-3.846, -2.221, -5.104], [-1.923, -12.214, -5.104], [-3.846, -8.883, -5.104], [-5.77, -5.552, -5.104], [-1.923, -5.552, -5.104], [-5.77, -1.11, -4.318], [-3.846, -11.104, -4.318], [1.923, -7.773, -4.318], [-1.923, -1.11, -4.318], [0.0, -11.104, -4.318], [-1.923, -7.773, -4.318], [-3.846, -4.442, -4.318], [0.0, -4.442, -4.318], [-5.77, -1.11, -1.963], [-3.846, -11.104, -1.963], [1.923, -7.773, -1.963], [-1.923, -1.11, -1.963], [0.0, -11.104, -1.963], [-1.923, -7.773, -1.963], [-3.846, -4.442, -1.963], [0.0, -4.442, -1.963], [-3.846, 0.0, -1.178], [-1.923, -9.993, -1.178], [-3.846, -6.662, -1.178], [0.0, 0.0, -1.178], [1.923, -9.993, -1.178], [0.0, -6.662, -1.178], [-1.923, -3.331, -1.178], [-5.77, -3.331, -1.178], [-3.846, 0.0, 1.178], [-1.923, -9.993, 1.178], [-3.846, -6.662, 1.178], [0.0, 0.0, 1.178], [1.923, -9.993, 1.178], [0.0, -6.662, 1.178], [-1.923, -3.331, 1.178], [-5.77, -3.331, 1.178], [1.923, -12.214, 1.963], [0.0, -8.883, 1.963], [-1.923, -5.552, 1.963], [-1.923, -12.214, 1.963], [-3.846, -8.883, 1.963], [-5.77, -5.552, 1.963], [0.0, -2.221, 1.963], [-3.846, -2.221, 1.963], [1.923, -12.214, 4.318], [0.0, -8.883, 4.318], [-1.923, -5.552, 4.318], [-1.923, -12.214, 4.318], [-3.846, -8.883, 4.318], [-5.77, -5.552, 4.318], [0.0, -2.221, 4.318], [-3.846, -2.221, 4.318], [-3.846, -11.104, 5.104], [1.923, -7.773, 5.104], [0.0, -4.442, 5.104], [0.0, -11.104, 5.104], [-1.923, -7.773, 5.104], [-3.846, -4.442, 5.104], [-5.77, -1.11, 5.104], [-1.923, -1.11, 5.104], [-5.795, -1.04, 7.422], [-1.888, -1.117, 7.46], [-1.94, -7.73, 7.452], [-0.047, -4.551, 7.466], [-3.846, -4.379, 7.484], [-0.049, -11.086, 7.472], [1.9, -7.78, 7.509], [-3.834, -11.083, 7.483], [-5.861, -3.281, 8.064], [-3.873, -6.602, 8.234], [0.032, -13.358, 8.266], [1.916, -10.034, 8.249], [-1.941, -9.923, 8.28], [-3.858, -13.274, 8.316], [-1.869, -3.314, 8.377], [-0.024, -6.763, 8.422], [0.899, -11.209, 10.028], [-6.568, -3.116, 10.283], [-3.547, -2.916, 10.39], [-3.743, -0.583, 10.566], [-4.054, -12.402, 10.561], [-6.137, -0.659, 10.637], [-3.932, -6.247, 10.573], [-1.184, -9.746, 10.579], [-0.12, -7.539, 10.7], [-1.212, -3.384, 10.712], [-1.637, -5.827, 11.219], [-1.469, -0.974, 11.473], [-5.01, -4.333, 11.577], [2.194, -10.306, 11.666], [-4.978, -7.992, 11.844], [-1.196, -11.881, 11.848], [-3.177, -10.145, 12.199], [-7.089, -2.098, 12.505], [0.184, -4.909, 12.56], [-3.124, -2.565, 12.791], [-3.316, -12.872, 12.939], [0.715, -7.254, 12.942], [0.662, -12.905, 12.934], [-0.75, -9.121, 13.039], [-2.913, -7.911, 13.083], [-3.244, -4.963, 13.131], [2.431, -11.485, 13.76], [-5.147, -0.757, 13.774], [-5.221, -6.04, 13.967], [-1.256, -3.577, 14.138], [-1.402, -0.948, 14.152], [-1.476, -6.266, 14.167], [2.425, -8.95, 14.278], [-5.291, -3.41, 14.282], [-1.451, -11.296, 14.368], [0.507, -7.529, 15.393], [0.47, -10.153, 15.418], [0.486, -2.189, 15.405], [-3.342, -12.842, 15.409], [0.513, -12.824, 15.418], [-3.347, -7.574, 15.437], [0.453, -4.845, 15.452], [-3.36, -10.185, 15.464], [-3.317, -2.189, 15.487], [-3.29, -4.846, 15.547], [2.429, -11.512, 16.873], [-1.416, -8.855, 16.97], [-1.411, -3.516, 16.959], [-5.249, -0.846, 16.864], [-5.28, -6.192, 16.89], [-1.42, -11.521, 16.925], [2.412, -8.834, 16.904], [-5.276, -3.517, 16.875], [-1.412, -0.829, 16.872], [-1.426, -6.236, 16.896], [0.522, -10.183, 18.292], [-3.369, -7.523, 18.317], [-3.346, -2.186, 18.286], [-3.35, -12.846, 18.283], [0.507, -4.858, 18.282], [0.515, -12.846, 18.288], [-3.361, -10.181, 18.317], [-3.364, -4.863, 18.33], [0.512, -2.183, 18.275], [0.508, -7.519, 18.288], [-1.414, -0.854, 19.697], [-1.417, -11.494, 19.696], [-1.432, -6.198, 19.696], [-5.273, -3.526, 19.709], [2.457, -8.876, 19.768], [-5.258, -0.841, 19.681], [2.43, -11.512, 19.694], [-5.279, -6.193, 19.714], [-1.43, -3.525, 19.678], [-1.424, -8.846, 19.674]]}, "structure_relaxed_in_r2scan": {"lattice_angstrom": [[-7.693, 0.0, 0.0], [3.846, -13.324, 0.0], [2.17, -1.35, 37.29]], "species": ["Pt", "Pt", "Pt", "Pt", "Pt", "Pt", "Pt", "Pt", "Pt", "Pt", "V", "V", "V", "V", "Pt", "V", "Pt", "Pt", "Pt", "Pt", "Si", "Si", "Si", "Si", "Si", "Si", "Pt", "Pt", "Pt", "Si", "Pt", "Pt", "Si", "Pt", "Pt", "Pt", "Si", "Pt", "Pt", "Si", "Si", "Si", "Si", "Si", "Si", "Si", "Pt", "Si", "Si", "Si", "Si", "Si", "Si", "Si", "Si", "Si", "Si", "Si", "Si", "Si", "Si", "Si", "Si", "Si", "Si", "Si", "Si", "Si", "Si", "Si", "Si", "Si", "Si", "Si", "Si", "Si", "Si", "Si", "Si", "Si", "Si", "Si", "Si", "Si", "Si", "Si", "Si", "Si", "Si", "Si", "Si", "Si", "Si", "Si", "Si", "Si", "Si", "Si", "Si", "Si", "Si", "Si", "Si", "Si", "Si", "Si", "Si", "Si", "Si", "Si", "Si", "Si", "Si", "Si", "Si", "Si", "Si", "Si", "Si", "Si", "Si", "Si", "Si", "Si", "Si", "Si", "Si", "Si", "Si", "Si", "Si", "Si", "Si", "Si", "Si", "Si", "Si", "Si", "Si", "Si", "Si", "Si", "Si", "Si", "Pt", "Si", "Si", "Pt", "Pt", "Si", "Si", "Si", "Pt", "Pt", "Si", "Si", "Pt", "Si", "Pt", "Pt", "Pt", "Pt", "Pt", "Pt", "Si", "Si", "Si", "Pt", "Si", "Si", "Pt", "Pt", "Pt", "Si", "V", "V", "V", "V", "V", "Pt", "Pt", "Pt", "Pt", "Pt", "Pt", "Pt", "Pt", "Pt", "Pt", "V", "V", "V", "V", "V", "Pt", "Pt", "Pt", "Pt", "Pt", "Pt", "Pt", "Pt", "Pt", "Pt", "Pt", "Pt", "Pt", "Pt", "Pt", "V", "V", "V", "V", "V", "Pt", "Pt", "Pt", "Pt", "Pt"], "cartesian_positions_angstrom": [[-1.593, -6.195, -16.118], [-1.581, -0.827, -16.177], [-1.633, -8.841, -16.067], [-5.489, -0.859, -16.139], [2.324, -11.454, -16.111], [-1.621, -3.483, -16.111], [-5.451, -6.189, -16.074], [-5.456, -3.498, -16.093], [-1.633, -11.482, -16.112], [2.309, -8.831, -16.04], [0.437, -10.103, -14.95], [0.335, -4.781, -14.937], [-3.544, -12.916, -14.913], [-3.582, -2.113, -14.823], [0.35, -12.801, -14.78], [-3.796, -7.614, -14.426], [-3.5, -4.847, -14.574], [0.267, -2.231, -14.516], [0.37, -7.471, -14.374], [-3.518, -10.326, -14.201], [-1.727, -6.189, -13.766], [-1.506, -8.856, -13.7], [-5.52, -5.97, -13.577], [-1.474, -11.601, -13.649], [-1.654, -3.441, -13.614], [2.144, -11.573, -13.598], [-5.457, -0.696, -13.347], [-5.506, -3.644, -13.226], [-1.544, -0.652, -13.295], [-3.826, -8.976, -12.22], [0.045, -10.125, -12.279], [-0.454, -5.082, -12.156], [-7.293, -1.486, -12.062], [-3.21, -2.408, -11.958], [1.948, -7.607, -11.792], [-2.014, -7.425, -11.666], [-1.882, -12.754, -11.332], [-3.478, -10.955, -11.04], [1.703, -12.138, -11.287], [-4.535, -4.148, -11.1], [-1.424, -3.368, -10.656], [-3.729, -0.44, -10.631], [-3.989, -6.453, -10.613], [1.893, -9.827, -10.623], [-1.633, -9.593, -10.62], [3.58, -13.207, -10.42], [1.029, -3.263, -10.642], [0.052, -6.76, -10.525], [-5.848, -3.312, -8.387], [-1.904, -3.369, -8.299], [-3.801, -0.087, -8.267], [-3.882, -6.648, -8.264], [-1.86, -9.958, -8.288], [1.928, -9.959, -8.267], [-0.017, -0.031, -8.118], [0.017, -6.66, -8.199], [-1.876, -12.221, -7.51], [-3.874, -2.3, -7.502], [-0.017, -2.261, -7.424], [-3.822, -8.876, -7.484], [1.906, -12.196, -7.459], [-1.936, -5.567, -7.473], [-5.776, -5.496, -7.461], [0.028, -8.871, -7.423], [0.0, -2.221, -5.104], [1.923, -12.214, -5.104], [0.0, -8.883, -5.104], [-3.846, -2.221, -5.104], [-1.923, -12.214, -5.104], [-3.846, -8.883, -5.104], [-5.77, -5.552, -5.104], [-1.923, -5.552, -5.104], [-5.77, -1.11, -4.318], [-3.846, -11.104, -4.318], [1.923, -7.773, -4.318], [-1.923, -1.11, -4.318], [0.0, -11.104, -4.318], [-1.923, -7.773, -4.318], [-3.846, -4.442, -4.318], [0.0, -4.442, -4.318], [-5.77, -1.11, -1.963], [-3.846, -11.104, -1.963], [1.923, -7.773, -1.963], [-1.923, -1.11, -1.963], [0.0, -11.104, -1.963], [-1.923, -7.773, -1.963], [-3.846, -4.442, -1.963], [0.0, -4.442, -1.963], [-3.846, 0.0, -1.178], [-1.923, -9.993, -1.178], [-3.846, -6.662, -1.178], [0.0, 0.0, -1.178], [1.923, -9.993, -1.178], [0.0, -6.662, -1.178], [-1.923, -3.331, -1.178], [-5.77, -3.331, -1.178], [-3.846, 0.0, 1.178], [-1.923, -9.993, 1.178], [-3.846, -6.662, 1.178], [0.0, 0.0, 1.178], [1.923, -9.993, 1.178], [0.0, -6.662, 1.178], [-1.923, -3.331, 1.178], [-5.77, -3.331, 1.178], [1.923, -12.214, 1.963], [0.0, -8.883, 1.963], [-1.923, -5.552, 1.963], [-1.923, -12.214, 1.963], [-3.846, -8.883, 1.963], [-5.77, -5.552, 1.963], [0.0, -2.221, 1.963], [-3.846, -2.221, 1.963], [1.923, -12.214, 4.318], [0.0, -8.883, 4.318], [-1.923, -5.552, 4.318], [-1.923, -12.214, 4.318], [-3.846, -8.883, 4.318], [-5.77, -5.552, 4.318], [0.0, -2.221, 4.318], [-3.846, -2.221, 4.318], [-3.846, -11.104, 5.104], [1.923, -7.773, 5.104], [0.0, -4.442, 5.104], [0.0, -11.104, 5.104], [-1.923, -7.773, 5.104], [-3.846, -4.442, 5.104], [-5.77, -1.11, 5.104], [-1.923, -1.11, 5.104], [-5.822, -1.051, 7.44], [-1.858, -1.133, 7.462], [-1.944, -7.724, 7.476], [-0.075, -4.563, 7.439], [-3.849, -4.382, 7.493], [-0.033, -11.109, 7.469], [1.894, -7.752, 7.504], [-3.835, -11.07, 7.485], [-5.89, -3.312, 8.053], [-3.887, -6.594, 8.291], [0.033, -13.39, 8.195], [1.918, -9.99, 8.239], [-1.922, -9.932, 8.29], [-3.864, -13.257, 8.329], [-1.86, -3.323, 8.396], [-0.024, -6.742, 8.417], [0.867, -10.941, 10.113], [-6.58, -3.507, 10.242], [-3.445, -2.745, 10.455], [-3.626, -0.422, 10.509], [-4.202, -12.386, 10.528], [-6.025, -0.317, 10.651], [-3.931, -6.187, 10.648], [-1.233, -9.702, 10.611], [-0.181, -7.5, 10.692], [-1.173, -3.406, 10.758], [-1.598, -5.762, 11.265], [-1.38, -0.959, 11.651], [-4.882, -4.145, 11.637], [2.23, -10.312, 11.795], [-4.84, -8.006, 11.921], [-1.093, -11.837, 11.952], [-3.129, -10.184, 12.075], [-6.851, -1.995, 12.115], [0.273, -4.832, 12.686], [-2.932, -2.594, 12.882], [-3.224, -12.827, 13.005], [0.796, -7.226, 12.925], [0.723, -12.905, 13.053], [-0.633, -9.132, 13.009], [-2.808, -8.13, 13.264], [-3.194, -5.024, 13.157], [2.525, -11.542, 13.798], [-5.098, -0.804, 13.808], [-5.152, -6.061, 14.03], [-1.208, -3.616, 14.322], [-1.295, -0.978, 14.224], [-1.389, -6.345, 14.162], [2.46, -9.033, 14.303], [-5.252, -3.414, 14.278], [-1.368, -11.238, 14.423], [0.597, -7.528, 15.421], [0.505, -10.141, 15.505], [0.586, -2.183, 15.483], [-3.238, -12.847, 15.444], [0.569, -12.816, 15.47], [-3.298, -7.567, 15.505], [0.539, -4.83, 15.506], [-3.271, -10.174, 15.528], [-3.281, -2.165, 15.529], [-3.189, -4.82, 15.538], [2.491, -11.521, 16.969], [-1.361, -8.845, 17.034], [-1.344, -3.514, 17.065], [-5.2, -0.836, 16.945], [-5.223, -6.199, 16.949], [-1.362, -11.552, 16.997], [2.474, -8.848, 16.955], [-5.193, -3.552, 16.928], [-1.341, -0.831, 16.921], [-1.356, -6.234, 16.915], [0.569, -10.179, 18.352], [-3.302, -7.52, 18.355], [-3.282, -2.188, 18.331], [-3.301, -12.844, 18.353], [0.561, -4.864, 18.337], [0.59, -12.841, 18.329], [-3.29, -10.18, 18.376], [-3.282, -4.865, 18.362], [0.587, -2.187, 18.331], [0.575, -7.517, 18.328], [-1.353, -0.852, 19.716], [-1.35, -11.482, 19.72], [-1.37, -6.204, 19.748], [-5.193, -3.523, 19.716], [2.502, -8.86, 19.751], [-5.183, -0.83, 19.717], [2.473, -11.505, 19.754], [-5.219, -6.2, 19.758], [-1.361, -3.518, 19.735], [-1.353, -8.839, 19.736]]}}, {"contact_face": "(101)", "contact_strains_percent": [6.2, -4.7], "area_angstrom2": 102.5, "formula": "Pt74Si119V18", "electron_barrier_eV": 0.67, "hole_barrier_eV": 0.45, "interface_energy_J_per_m2": -1.0, "rough_electron_barriers_at_the_semiconductors_upper_and_lower_faces_from_the_field_in_its_middle_eV": [0.82, 0.52], "depth_of_the_deepest_atom_whose_bonding_differs_from_the_bulks_angstrom": 3.9, "k_mesh": [4, 2, 1], "largest_force_eV_per_angstrom": 0.065, "relaxation_settled": true, "thickest_mixed_layer_angstrom": 4.6, "contact_atoms": 92, "contact_atoms_over_3.6_angstrom_from_the_semiconductors": 28, "structure_from_the_learned_potential": {"lattice_angstrom": [[-7.693, 0.0, 0.0], [3.846, -13.324, 0.0], [1.804, -5.173, 36.245]], "species": ["V", "V", "V", "V", "V", "V", "Si", "Pt", "Pt", "Pt", "Pt", "Si", "Pt", "Pt", "Pt", "Si", "Pt", "Si", "Pt", "Pt", "Si", "Si", "Pt", "Si", "Pt", "Si", "Pt", "Si", "Pt", "Pt", "Pt", "Pt", "Pt", "Pt", "Si", "Si", "Si", "Si", "Si", "Si", "Si", "Si", "Si", "Si", "Si", "Si", "Si", "Si", "Si", "Si", "Si", "Si", "Si", "Si", "Si", "Si", "Si", "Si", "Si", "Si", "Si", "Si", "Si", "Si", "Si", "Si", "Si", "Si", "Si", "Si", "Si", "Si", "Si", "Si", "Si", "Si", "Si", "Si", "Si", "Si", "Si", "Si", "Si", "Si", "Si", "Si", "Si", "Si", "Si", "Si", "Si", "Si", "Si", "Si", "Si", "Si", "Si", "Si", "Si", "Si", "Si", "Si", "Si", "Si", "Si", "Si", "Si", "Si", "Si", "Si", "Si", "Si", "Si", "Si", "Si", "Si", "Si", "Si", "Si", "Si", "Si", "Si", "Si", "Si", "Si", "Si", "Si", "Si", "Si", "Si", "Pt", "Si", "Si", "Pt", "Pt", "Pt", "Pt", "Si", "Pt", "Pt", "Si", "Si", "Pt", "Si", "Pt", "Si", "Si", "Si", "Pt", "Si", "Pt", "Pt", "Pt", "Pt", "Pt", "Pt", "Si", "Pt", "Si", "Pt", "Pt", "Si", "Si", "V", "V", "V", "V", "V", "V", "Pt", "Pt", "Pt", "Pt", "Pt", "Pt", "Pt", "Pt", "Pt", "Pt", "Pt", "Pt", "Pt", "Pt", "Pt", "Pt", "Pt", "Pt", "V", "V", "V", "V", "V", "V", "Pt", "Pt", "Pt", "Pt", "Pt", "Pt", "Pt", "Pt", "Pt", "Pt", "Pt", "Pt", "Pt", "Pt", "Pt", "Pt", "Pt", "Pt"], "cartesian_positions_angstrom": [[-1.846, -13.127, -14.325], [-3.564, -6.177, -14.055], [0.756, -4.089, -14.343], [-0.607, -8.342, -14.273], [-2.088, -1.668, -14.283], [2.974, -10.611, -14.248], [-0.138, -10.94, -13.698], [-2.888, -8.486, -13.029], [3.168, -12.934, -13.314], [-1.87, -4.142, -13.264], [0.359, -6.432, -12.771], [-1.387, -7.422, -11.476], [-3.95, -2.257, -12.644], [-2.26, -11.631, -12.282], [-5.126, -4.871, -12.484], [-5.715, -0.807, -11.737], [-0.014, -2.152, -12.523], [2.06, -7.715, -11.647], [0.234, -12.903, -12.248], [1.544, -10.032, -12.129], [0.041, -4.304, -11.535], [-1.915, -1.077, -11.369], [0.299, -8.487, -10.048], [-3.187, -4.25, -11.228], [-3.655, -6.783, -10.793], [-0.447, -10.773, -10.861], [3.861, -13.271, -10.606], [-4.199, -10.905, -11.059], [-5.94, -2.905, -10.538], [-1.436, -5.31, -9.979], [-2.372, -9.482, -10.455], [1.423, -5.786, -10.025], [1.416, -11.849, -9.884], [-3.354, -2.245, -9.882], [0.004, -6.687, -8.23], [-1.821, -3.367, -8.383], [-5.748, -3.333, -8.249], [-3.859, -6.72, -8.408], [-7.608, -0.044, -8.287], [-3.737, 0.01, -8.314], [-2.059, -10.031, -8.2], [1.803, -10.003, -8.282], [0.015, -2.246, -7.471], [-3.96, -8.897, -7.49], [-5.714, -5.575, -7.49], [-1.991, -5.595, -7.478], [-1.852, -12.271, -7.479], [2.03, -12.275, -7.434], [-0.117, -8.943, -7.459], [-3.806, -2.254, -7.466], [0.0, -2.221, -5.104], [1.923, -12.214, -5.104], [0.0, -8.883, -5.104], [-3.846, -2.221, -5.104], [-1.923, -12.214, -5.104], [-3.846, -8.883, -5.104], [-5.77, -5.552, -5.104], [-1.923, -5.552, -5.104], [-5.77, -1.11, -4.318], [-3.846, -11.104, -4.318], [1.923, -7.773, -4.318], [-1.923, -1.11, -4.318], [0.0, -11.104, -4.318], [-1.923, -7.773, -4.318], [-3.846, -4.442, -4.318], [0.0, -4.442, -4.318], [-5.77, -1.11, -1.963], [-3.846, -11.104, -1.963], [1.923, -7.773, -1.963], [-1.923, -1.11, -1.963], [0.0, -11.104, -1.963], [-1.923, -7.773, -1.963], [-3.846, -4.442, -1.963], [0.0, -4.442, -1.963], [-3.846, 0.0, -1.178], [-1.923, -9.993, -1.178], [-3.846, -6.662, -1.178], [0.0, 0.0, -1.178], [1.923, -9.993, -1.178], [0.0, -6.662, -1.178], [-1.923, -3.331, -1.178], [-5.77, -3.331, -1.178], [-3.846, 0.0, 1.178], [-1.923, -9.993, 1.178], [-3.846, -6.662, 1.178], [0.0, 0.0, 1.178], [1.923, -9.993, 1.178], [0.0, -6.662, 1.178], [-1.923, -3.331, 1.178], [-5.77, -3.331, 1.178], [1.923, -12.214, 1.963], [0.0, -8.883, 1.963], [-1.923, -5.552, 1.963], [-1.923, -12.214, 1.963], [-3.846, -8.883, 1.963], [-5.77, -5.552, 1.963], [0.0, -2.221, 1.963], [-3.846, -2.221, 1.963], [1.923, -12.214, 4.318], [0.0, -8.883, 4.318], [-1.923, -5.552, 4.318], [-1.923, -12.214, 4.318], [-3.846, -8.883, 4.318], [-5.77, -5.552, 4.318], [0.0, -2.221, 4.318], [-3.846, -2.221, 4.318], [-3.846, -11.104, 5.104], [1.923, -7.773, 5.104], [0.0, -4.442, 5.104], [0.0, -11.104, 5.104], [-1.923, -7.773, 5.104], [-3.846, -4.442, 5.104], [-5.77, -1.11, 5.104], [-1.923, -1.11, 5.104], [1.895, -7.782, 7.426], [-3.889, -4.401, 7.444], [-2.012, -7.712, 7.426], [0.004, -11.05, 7.474], [-3.862, -11.099, 7.464], [-5.811, -1.114, 7.502], [-1.849, -1.135, 7.536], [-0.018, -4.492, 7.487], [0.032, -13.337, 8.221], [-0.045, -6.752, 8.246], [-1.943, -9.929, 8.141], [-1.916, -3.389, 8.278], [-3.942, -6.608, 8.284], [-5.836, -3.366, 8.363], [1.963, -9.947, 8.39], [-3.8, -13.255, 8.406], [0.648, -11.618, 9.932], [-4.699, -0.03, 10.551], [-0.176, -7.798, 10.407], [-4.569, -6.432, 10.6], [1.458, -3.697, 10.717], [-1.626, -9.823, 10.441], [-1.482, -3.972, 10.519], [-3.59, -8.565, 10.816], [1.835, -9.297, 10.747], [-3.15, -12.662, 10.676], [-3.816, -4.202, 10.917], [0.856, -1.557, 11.494], [-4.357, -1.957, 11.914], [2.392, -11.639, 11.702], [-1.571, -6.611, 11.93], [-2.085, -2.111, 11.718], [-1.825, -11.394, 12.399], [-0.09, -4.806, 12.344], [0.257, -12.643, 12.659], [-4.53, -5.736, 12.979], [-2.577, -9.112, 12.935], [1.303, -7.32, 12.645], [-0.876, -0.496, 12.834], [0.19, -9.98, 13.158], [-2.644, -4.018, 13.226], [-3.787, -11.418, 13.812], [2.673, -9.26, 13.339], [-6.354, -1.979, 13.834], [-0.694, -7.856, 13.826], [1.325, -4.827, 14.209], [-3.02, -6.83, 14.378], [-4.864, -0.301, 14.487], [-1.601, -2.239, 14.47], [0.47, -11.574, 15.223], [-4.307, -3.06, 14.984], [-0.104, -0.325, 15.424], [-1.462, -4.971, 15.42], [1.792, -7.223, 15.307], [-2.587, -9.444, 15.476], [-2.092, -11.892, 15.89], [2.307, -9.682, 15.65], [-2.967, -0.847, 15.847], [-4.286, -5.28, 16.077], [0.059, -3.003, 15.988], [-0.867, -7.43, 16.073], [-5.683, -1.157, 16.715], [2.384, -12.113, 16.787], [-2.566, -3.24, 16.991], [-3.766, -7.799, 16.882], [0.742, -5.433, 16.888], [-0.427, -9.956, 16.882], [-0.223, -12.514, 17.836], [-3.456, -10.387, 17.782], [-0.808, -1.25, 17.828], [-2.125, -5.788, 17.838], [-5.221, -3.533, 17.834], [1.287, -8.012, 17.748], [1.598, -10.426, 18.718], [-1.737, -8.287, 18.682], [-2.837, -12.738, 18.489], [-0.406, -3.744, 18.648], [-3.62, -1.515, 18.777], [-4.719, -5.996, 18.687], [-1.341, -10.692, 19.486], [-4.36, -8.562, 19.499], [1.873, -12.858, 19.5], [-3.1, -3.956, 19.578], [-6.415, -1.768, 19.482], [0.017, -6.215, 19.42], [-4.936, 0.173, 20.542], [-3.913, -11.216, 20.586], [-1.245, -1.857, 20.534], [-2.628, -6.524, 20.506], [-5.923, -4.277, 20.338], [0.33, -8.689, 20.289], [0.824, -11.13, 21.191], [-2.395, -9.028, 21.356], [0.15, -0.029, 22.181], [-0.978, -4.446, 21.243], [-4.209, -2.295, 21.378], [2.244, -6.802, 21.108]]}, "structure_relaxed_in_r2scan": {"lattice_angstrom": [[-7.693, 0.0, 0.0], [3.846, -13.324, 0.0], [1.841, -5.107, 36.2]], "species": ["V", "V", "V", "V", "V", "V", "Si", "Pt", "Pt", "Pt", "Pt", "Si", "Pt", "Pt", "Pt", "Si", "Pt", "Si", "Pt", "Pt", "Si", "Si", "Pt", "Si", "Pt", "Si", "Pt", "Si", "Pt", "Pt", "Pt", "Pt", "Pt", "Pt", "Si", "Si", "Si", "Si", "Si", "Si", "Si", "Si", "Si", "Si", "Si", "Si", "Si", "Si", "Si", "Si", "Si", "Si", "Si", "Si", "Si", "Si", "Si", "Si", "Si", "Si", "Si", "Si", "Si", "Si", "Si", "Si", "Si", "Si", "Si", "Si", "Si", "Si", "Si", "Si", "Si", "Si", "Si", "Si", "Si", "Si", "Si", "Si", "Si", "Si", "Si", "Si", "Si", "Si", "Si", "Si", "Si", "Si", "Si", "Si", "Si", "Si", "Si", "Si", "Si", "Si", "Si", "Si", "Si", "Si", "Si", "Si", "Si", "Si", "Si", "Si", "Si", "Si", "Si", "Si", "Si", "Si", "Si", "Si", "Si", "Si", "Si", "Si", "Si", "Si", "Si", "Si", "Si", "Si", "Si", "Si", "Pt", "Si", "Si", "Pt", "Pt", "Pt", "Pt", "Si", "Pt", "Pt", "Si", "Si", "Pt", "Si", "Pt", "Si", "Si", "Si", "Pt", "Si", "Pt", "Pt", "Pt", "Pt", "Pt", "Pt", "Si", "Pt", "Si", "Pt", "Pt", "Si", "Si", "V", "V", "V", "V", "V", "V", "Pt", "Pt", "Pt", "Pt", "Pt", "Pt", "Pt", "Pt", "Pt", "Pt", "Pt", "Pt", "Pt", "Pt", "Pt", "Pt", "Pt", "Pt", "V", "V", "V", "V", "V", "V", "Pt", "Pt", "Pt", "Pt", "Pt", "Pt", "Pt", "Pt", "Pt", "Pt", "Pt", "Pt", "Pt", "Pt", "Pt", "Pt", "Pt", "Pt"], "cartesian_positions_angstrom": [[-1.8, -13.199, -14.365], [-3.622, -6.236, -14.085], [0.689, -4.138, -14.323], [-0.619, -8.363, -14.229], [-2.093, -1.679, -14.253], [3.06, -10.63, -14.264], [-0.138, -10.993, -13.64], [-2.884, -8.51, -13.032], [3.175, -12.956, -13.341], [-1.913, -4.156, -13.242], [0.362, -6.459, -12.782], [-1.381, -7.453, -11.464], [-3.974, -2.287, -12.639], [-2.202, -11.74, -12.294], [-5.088, -4.938, -12.506], [-5.77, -0.876, -11.804], [-0.048, -2.208, -12.522], [2.039, -7.775, -11.625], [0.292, -12.966, -12.181], [1.567, -10.096, -12.109], [-0.004, -4.363, -11.56], [-1.908, -1.17, -11.349], [0.316, -8.54, -10.035], [-3.194, -4.328, -11.208], [-3.671, -6.855, -10.783], [-0.417, -10.797, -10.866], [3.839, -13.3, -10.618], [-4.16, -10.956, -11.102], [-5.948, -2.994, -10.581], [-1.434, -5.392, -9.985], [-2.347, -9.528, -10.5], [1.396, -5.844, -10.097], [1.412, -11.861, -9.861], [-3.347, -2.344, -9.893], [0.051, -6.69, -8.213], [-1.838, -3.379, -8.326], [-5.735, -3.325, -8.27], [-3.838, -6.72, -8.385], [-7.647, -0.048, -8.284], [-3.778, 0.03, -8.3], [-2.057, -10.016, -8.216], [1.8, -9.987, -8.267], [0.032, -2.244, -7.476], [-3.955, -8.89, -7.475], [-5.691, -5.543, -7.494], [-1.955, -5.606, -7.472], [-1.897, -12.248, -7.491], [2.005, -12.27, -7.435], [-0.12, -8.933, -7.442], [-3.792, -2.24, -7.467], [0.0, -2.221, -5.104], [1.923, -12.214, -5.104], [0.0, -8.883, -5.104], [-3.846, -2.221, -5.104], [-1.923, -12.214, -5.104], [-3.846, -8.883, -5.104], [-5.77, -5.552, -5.104], [-1.923, -5.552, -5.104], [-5.77, -1.11, -4.318], [-3.846, -11.104, -4.318], [1.923, -7.773, -4.318], [-1.923, -1.11, -4.318], [0.0, -11.104, -4.318], [-1.923, -7.773, -4.318], [-3.846, -4.442, -4.318], [0.0, -4.442, -4.318], [-5.77, -1.11, -1.963], [-3.846, -11.104, -1.963], [1.923, -7.773, -1.963], [-1.923, -1.11, -1.963], [0.0, -11.104, -1.963], [-1.923, -7.773, -1.963], [-3.846, -4.442, -1.963], [0.0, -4.442, -1.963], [-3.846, 0.0, -1.178], [-1.923, -9.993, -1.178], [-3.846, -6.662, -1.178], [0.0, 0.0, -1.178], [1.923, -9.993, -1.178], [0.0, -6.662, -1.178], [-1.923, -3.331, -1.178], [-5.77, -3.331, -1.178], [-3.846, 0.0, 1.178], [-1.923, -9.993, 1.178], [-3.846, -6.662, 1.178], [0.0, 0.0, 1.178], [1.923, -9.993, 1.178], [0.0, -6.662, 1.178], [-1.923, -3.331, 1.178], [-5.77, -3.331, 1.178], [1.923, -12.214, 1.963], [0.0, -8.883, 1.963], [-1.923, -5.552, 1.963], [-1.923, -12.214, 1.963], [-3.846, -8.883, 1.963], [-5.77, -5.552, 1.963], [0.0, -2.221, 1.963], [-3.846, -2.221, 1.963], [1.923, -12.214, 4.318], [0.0, -8.883, 4.318], [-1.923, -5.552, 4.318], [-1.923, -12.214, 4.318], [-3.846, -8.883, 4.318], [-5.77, -5.552, 4.318], [0.0, -2.221, 4.318], [-3.846, -2.221, 4.318], [-3.846, -11.104, 5.104], [1.923, -7.773, 5.104], [0.0, -4.442, 5.104], [0.0, -11.104, 5.104], [-1.923, -7.773, 5.104], [-3.846, -4.442, 5.104], [-5.77, -1.11, 5.104], [-1.923, -1.11, 5.104], [1.929, -7.764, 7.419], [-3.875, -4.397, 7.465], [-1.986, -7.704, 7.424], [0.013, -11.046, 7.46], [-3.835, -11.084, 7.479], [-5.799, -1.125, 7.521], [-1.836, -1.122, 7.541], [-0.009, -4.487, 7.484], [0.039, -13.326, 8.198], [-0.006, -6.736, 8.228], [-1.919, -9.907, 8.152], [-1.912, -3.374, 8.284], [-3.901, -6.598, 8.294], [-5.829, -3.375, 8.361], [1.978, -9.939, 8.322], [-3.785, -13.251, 8.398], [0.586, -11.689, 9.922], [-4.807, -0.029, 10.544], [-0.068, -7.803, 10.371], [-4.545, -6.506, 10.613], [1.417, -3.708, 10.73], [-1.543, -9.755, 10.443], [-1.57, -3.96, 10.56], [-3.573, -8.641, 10.752], [1.867, -9.398, 10.651], [-3.261, -12.744, 10.685], [-3.887, -4.242, 10.948], [0.73, -1.602, 11.525], [-4.454, -1.945, 11.867], [2.307, -11.671, 11.726], [-1.537, -6.68, 11.87], [-2.191, -2.138, 11.801], [-1.86, -11.399, 12.356], [-0.129, -4.871, 12.286], [0.17, -12.693, 12.641], [-4.603, -5.785, 12.99], [-2.654, -9.152, 12.933], [1.316, -7.432, 12.656], [-0.977, -0.526, 12.902], [0.138, -10.004, 12.998], [-2.776, -4.027, 13.28], [-3.824, -11.466, 13.751], [2.634, -9.312, 13.429], [-6.399, -1.939, 13.845], [-0.738, -7.91, 13.782], [1.246, -4.829, 14.17], [-2.991, -6.797, 14.333], [-4.911, -0.235, 14.48], [-1.693, -2.285, 14.549], [0.483, -11.464, 15.174], [-4.404, -2.973, 15.016], [-0.153, -0.275, 15.423], [-1.407, -4.963, 15.361], [1.72, -7.244, 15.311], [-2.548, -9.436, 15.482], [-2.142, -11.88, 15.904], [2.337, -9.689, 15.711], [-2.99, -0.765, 15.832], [-4.334, -5.266, 15.978], [0.058, -2.972, 15.994], [-0.847, -7.438, 16.032], [-5.685, -1.124, 16.687], [2.341, -12.066, 16.86], [-2.53, -3.2, 16.936], [-3.786, -7.753, 16.823], [0.75, -5.392, 16.89], [-0.372, -9.948, 16.878], [-0.246, -12.485, 17.847], [-3.423, -10.35, 17.751], [-0.852, -1.194, 17.809], [-2.119, -5.761, 17.73], [-5.153, -3.503, 17.751], [1.313, -7.967, 17.751], [1.579, -10.396, 18.737], [-1.755, -8.264, 18.628], [-2.883, -12.714, 18.51], [-0.462, -3.709, 18.649], [-3.643, -1.506, 18.71], [-4.69, -5.985, 18.605], [-1.339, -10.666, 19.486], [-4.359, -8.559, 19.483], [1.861, -12.837, 19.532], [-3.065, -3.934, 19.518], [-6.448, -1.8, 19.381], [0.015, -6.165, 19.407], [-5.014, 0.148, 20.484], [-3.881, -11.188, 20.578], [-1.203, -1.832, 20.569], [-2.56, -6.53, 20.389], [-5.872, -4.261, 20.274], [0.295, -8.647, 20.277], [0.775, -11.116, 21.194], [-2.411, -8.996, 21.348], [0.187, -0.006, 22.18], [-1.008, -4.438, 21.216], [-4.138, -2.264, 21.321], [2.278, -6.773, 21.066]]}}], "notes_on_the_results": {"notes": ["at hole barriers under 0.25 eV the Fermi level is inside r²SCAN's own valence band, whose holes may hold the barrier up", "in all of its cells the two crystals have mixed, so the interface isn't abrupt: the barrier there is that of the mixed layer found, and not of the contact's own crystal and face, and the interface energy includes the heat of that reaction, as far as this thin cell and short search let it go", "the search could add or remove atoms at the chemical potentials given, as if from a reservoir, and the interface energy includes what that gained; had the two crystals been their only source, with pure elements left over, the same cells would give −0.53 J/m², or less if those elements reacted in turn"]}, "run_times": ["structure search with the learned potential PET-MAD, 6 runs (205 to 271 atoms): 1,216 to 1,487 s each on 16 vCPUs (AMD EPYC).", "r²SCAN relaxation in our DFT code (271 atoms): 1,168 s on 60 vCPUs (AMD EPYC).", "r²SCAN single point in our DFT code (271 atoms): 1,414 s on 60 vCPUs (Intel Xeon).", "r²SCAN relaxation in our DFT code, 2 runs (211 to 219 atoms): 334 to 917 s each on 16 vCPUs (AMD EPYC).", "r²SCAN single point in our DFT code, 2 runs (211 to 219 atoms): 208 s each on 16 vCPUs (AMD EPYC)."]}